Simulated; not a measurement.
{"formula": "C10H19Cl2N5O2", "space_group": "P2_1", "property": "effective masses", "method": {"name": "r²SCAN+rVV10 without spin–orbit coupling or phonons, as the bare bands' conductivity masses, averaged over each edge's carriers at 300 K", "program": "The DFT code and BoltzTraP2 26.3.1"}, "notes": ["A carrier's mass is the harmonic mean over directions.", "The distance to the next band is the least at one k-point, among the states within 0.1 eV of the edge.", "A density-of-states mass gives the effective density of states at 300 K, and can lie under the conductivity mass where a band isn't parabolic.", "Values are capped at 50 mₑ. A heavier mass is only rough, and the interpolation's noise can make it far too light.", "Coordinates of k are in the reciprocal axes of the conventional cell.", "The remaining notes are on the crystal's structure and ground state.", "In a crystal of molecules, the gap in r²SCAN+rVV10 was typically 35 to 45% narrower than by G₀W₀ in our tests."], "caution": "Some of these results are doubtful; see the notes after them.", "values": {"electron_mass_mₑ": 15, "electron_masses_by_direction_mₑ": {"along b": 5.2, "at 2° from the normal to the ab plane": "over 50", "at 2° from a": "over 50"}, "electron_density_of_states_mass_mₑ": 10, "effective_density_of_conduction_states_at_300_K_per_cm3": 7.9e+20, "conduction_bottom_at": "zone-boundary point k = (0.5, 0, 0)", "distance_to_the_next_conduction_band_eV": 0.05, "hole_mass_mₑ": 18, "hole_masses_by_direction_mₑ": {"along a": 8.6, "along b": 25, "normal to the ab plane": "over 50"}, "hole_density_of_states_mass_mₑ": 13, "effective_density_of_valence_states_at_300_K_per_cm3": 1.1e+21, "valence_top_at": "zone-boundary point k = (0.5, 0, −0.5)", "distance_to_the_next_valence_band_eV": 0.0}, "structure": {"cell": {"a": 7.462, "b": 7.329, "c": 13.774, "beta": 105.79}, "sites": [["C", "2a", 0.0245, 0, 0.1529], ["C", "2a", 0.1191, 0.3546, 0.8726], ["C", "2a", 0.1566, 0.2171, 0.814], ["C", "2a", 0.2098, 0.5443, 0.4378], ["C", "2a", 0.2222, 0.9274, 0.1628], ["C", "2a", 0.2602, 0.605, 0.2059], ["C", "2a", 0.279, 0.5787, 0.5506], ["C", "2a", 0.292, 0.3998, 0.608], ["C", "2a", 0.2962, 0.4576, 0.2864], ["C", "2a", 0.3438, 0.182, 0.967], ["H", "2a", 0.008, 0.6076, 0.9041], ["H", "2a", 0.0212, 0.0616, 0.2246], ["H", "2a", 0.0128, 0.6453, 0.563], ["H", "2a", 0.0945, 0.1817, 0.7361], ["H", "2a", 0.1389, 0.8258, 0.542], ["H", "2a", 0.1564, 0.3328, 0.5918], ["H", "2a", 0.1913, 0.7274, 0.6566], ["H", "2a", 0.1701, 0.374, 0.2708], ["H", "2a", 0.2341, 0.8755, 0.0906], ["H", "2a", 0.2425, 0.4079, 0.0305], ["H", "2a", 0.2875, 0.8108, 0.309], ["H", "2a", 0.3228, 0.0377, 0.1874], ["H", "2a", 0.3421, 0.4253, 0.6888], ["H", "2a", 0.3416, -0.01, 0.8525], ["H", "2a", 0.3879, 0.3085, 0.5849], ["H", "2a", 0.4142, 0.6468, 0.5692], ["H", "2a", 0.4085, 0.3724, 0.2744], ["H", "2a", 0.4512, 0.1332, 0.0312], ["H", "2a", 0.4779, 0.5189, 0.4325], ["O", "2a", 0.0416, 0.5342, 0.3961], ["O", "2a", 0.2235, 0.5592, 0.1159], ["N", "2a", 0.1448, 0.7027, 0.5793], ["N", "2a", 0.238, 0.3286, 0.9675], ["N", "2a", 0.2702, 0.7791, 0.235], ["N", "2a", 0.2959, 0.1134, 0.8743], ["N", "2a", 0.3423, 0.5186, 0.39], ["Cl", "2a", 0.2498, 0.0068, 0.438], ["Cl", "2a", 0.3594, 0.7318, 0.805]], "relaxed_in": "r²SCAN+rVV10", "starting_structure": "a measured one from the Crystallography Open Database"}, "ground_state": {"method": "r²SCAN+rVV10", "program": "dft", "energy_above_hull_meV_per_atom": 134, "magnetic_order": "none"}, "notes_on_the_results": {"notes": ["The conduction band comes within 0.02 eV of its bottom at the zone-boundary point k = (0.5, 0, −0.5) too.", "Electrons, whose edge lies at the zone-boundary point k = (0.5, 0, 0): 5.23 mₑ along b, 140 at 2° from the normal to the ab plane and 240 at 2° from a, with a harmonic mean of 14.8. Their band comes within 0.02 eV of that edge at the zone-boundary point k = (0.5, 0, −0.5), where the gap counts as direct. Their density-of-states mass, with all bands and valleys, is 9.96 mₑ. At the edge's own wavevector, the next band lies 0.28 eV higher. Among the states within 0.1 eV of the edge, that vertical distance falls to about 0.05 eV.", "Holes, whose edge lies at the zone-boundary point k = (0.5, 0, −0.5): 8.62 mₑ along a, 24.8 along b and 87 normal to the ab plane, with a harmonic mean of 17.9. Their density-of-states mass, with all bands and valleys, is 12.5 mₑ. At the edge's own wavevector, the next band lies 0.09 eV lower. Among the states within 0.1 eV of the edge, that vertical distance falls to zero.", "HSE06 puts the valence top at zone-boundary point k = (0.5, 0, 0), so the holes' masses may differ from these."], "on_the_method": {"known_error": "We have no test on crystals of molecules or on bands as narrow as its electrons' and holes', whose masses depend strongly on the functional, and whose real carriers often hop as small polarons."}}, "run_times": {"this_property": ["r²SCAN+rVV10 single point with band energies, 5 runs (76 atoms, 12 k-points): from 35 s (bands at 26 k-points) to 5.9 min (bands at 320 k-points) on 16 vCPUs (Intel Xeon), summing to 13 min.", "BoltzTraP2, band interpolation and Boltzmann transport (76 atoms, 11 bands, 302 irreducible k-points): 3 s on 4 vCPUs (Intel Xeon).", "Together these used 3.4 vCPU-hours."]}}